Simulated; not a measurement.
{"formula": "PdAg8Au3", "space_group": "P2/m", "property": "plasma frequency and Fermi velocity", "method": {"name": "r²SCAN", "program": "The DFT code and BoltzTraP2 26.3.1", "known_error": "In our tests on 28 metals, its plasma frequencies missed the measured ones by 13% in the median and were mostly too high, most of all in the magnets Fe and FeSn, at 1.7 and 2.6 times the measured."}, "notes": ["BoltzTraP2 interpolated the bands from 5640 irreducible k-points. The sums over the Fermi surface are at 300 K, without spin–orbit coupling. The plasma frequency is Drude's, unscreened. All electrons are taken to have one mean free path λ, which isn't calculated. Correlations that make electrons heavier are left out."], "values": {"plasma_frequency_eV": 7.1, "rms_fermi_velocity_1e5_m_per_s": 11.7, "resistivity_times_mean_free_path_1e-16_ohm_m2": 11.8, "lowest_plasma_frequency_eV": 6.73, "highest_plasma_frequency_eV": 7.44, "resistivity_times_mean_free_path_along_best_axis_1e-16_ohm_m2": 10.9, "resistivity_times_mean_free_path_along_worst_axis_1e-16_ohm_m2": 12.9}, "structure": {"cell": {"a": 5.021, "b": 5.771, "c": 7.075, "beta": 90.63}, "sites": [["Pd", "1a", 0, 0, 0], ["Ag", "2j", 0.5, 0.2473, 0], ["Ag", "2m", 0.3315, 0, 0.332], ["Ag", "4o", 0.1657, 0.2474, 0.6692], ["Au", "1b", 0, 0.5, 0], ["Au", "2n", 0.3332, 0.5, 0.3352]], "relaxed_in": "r²SCAN", "starting_structure": "a calculated one from the Alexandria database"}, "ground_state": {"method": "r²SCAN", "program": "dft", "energy_above_hull_meV_per_atom": 7, "magnetic_order": "none"}, "notes_on_the_results": {"notes": ["The plasma frequency is 7.44 eV at 4° from the normal to the bc plane, 7.10 at 4° from c and 6.73 along b, with a root mean square of 7.10. On their own k-mesh, these sums have 0.24 states per eV and atom at the Fermi level.", "The resistivity times λ is 10.9 × 10⁻¹⁶ Ω m² at 4° from the normal to the bc plane, 11.8 at 4° from c and 12.9 along b, with a harmonic mean of 11.8."]}, "run_times": {"this_property": ["r²SCAN single point with band energies, 18 runs (12 atoms, 240 k-points): from 15 s (bands at 108 k-points) to 50 s (bands at 666 k-points) on 16 vCPUs (AMD EPYC), summing to 10 min.", "BoltzTraP2, band interpolation and Boltzmann transport, 4 runs (12 atoms): from 15 s (6 bands, 738 irreducible k-points) to 36 s (6 bands, 1,998 irreducible k-points) on 4 vCPUs (AMD EPYC), summing to 89 s.", "BoltzTraP2, band interpolation and Boltzmann transport (12 atoms, 6 bands, 5,640 irreducible k-points): 89 s on 32 vCPUs (AMD EPYC).", "Together these used 3.6 vCPU-hours."]}}